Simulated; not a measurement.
{"formula": "Tl3(SO4)F", "space_group": "P-43m", "property": "refractive index and optical absorption", "method": {"name": "r²SCAN by independent particles, moved to HSE06's gap, without excitons, local fields, phonons or spin–orbit coupling", "program": "dft", "known_error": "In our tests on 54 crystals with direct gaps over 1.2 eV, it missed the refractive index measured below the gap by 3% on average, while Abbe numbers were about a quarter too high, and absorption near the edge was often only half the measured."}, "notes": ["The onsets share the error of HSE06's gap. In our tests on ten halides of Tl or Pb, HSE06 without spin–orbit coupling missed the measured gap by 0.3 eV on average, either way.", "In our tests on five halides of Tl or Pb, HSE06's gap with the coupling was 0.4 to 1.0 eV narrower than the measured one.", "The remaining notes are on the crystal's structure and ground state.", "The gap in r²SCAN is typically 20 to 30% too narrow, by our tests.", "With spin–orbit coupling a gap in r²SCAN is usually too narrow, so it needn't be nearer the real one than the gap without."], "caution": "Some of these results are doubtful; see the notes after them.", "values": {"refractive_index_at_long_wavelengths": 1.93, "electronic_permittivity": 3.73, "refractive_index_at_589_nm": 1.99, "abbe_number": 22, "onset_of_direct_absorption_at_1_per_μm_eV": 4.27, "onset_above_band_gap_eV": 0.84, "onset_of_direct_absorption_at_10_per_μm_eV": 4.45, "direct_absorption_at_589_nm_per_μm": 0, "efficiency_of_an_ideal_solar_cell_0.5_μm_thick_by_direct_absorption_percent": 0.0}, "structure": {"cell": {"a": 5.583}, "sites": [["Tl", "3c", 0, 0.5, 0.5], ["S", "1a", 0, 0, 0], ["O", "4e", 0.1538, 0.1538, 0.1538], ["F", "1b", 0.5, 0.5, 0.5]], "relaxed_in": "r²SCAN", "starting_structure": "a calculated one, made by putting other elements into a structure from the Materials Project or the Crystallography Open Database and relaxing it with the learned potential PET-OMat"}, "ground_state": {"method": "r²SCAN", "program": "dft", "energy_above_hull_meV_per_atom": 34, "magnetic_order": "none"}, "notes_on_the_results": {"notes": ["Every transition is moved up by 0.77 eV, which makes the least direct gap 4.27 eV, as in HSE06. The band gap in HSE06 is 3.43 eV, and without phonons nothing is absorbed between the two.", "The transition across r²SCAN's least direct gap, at M, is allowed: its Kane energy 2|p|²/m is 2.30 eV, as a mean over polarisations. That is summed over the 2 transitions within about 0.03 eV of the lowest.", "Up to 11 eV, the mean ε₂, smoothed by 0.1 eV, has peaks of 4.0 at 4.7 eV, 4.7 at 7.4 eV and 3.6 at 8.9 eV.", "Spin–orbit coupling, which is left out, narrows the least direct gap by 0.21 eV, and may move the onsets by as much."]}, "run_times": {"this_property": ["HSE06 single point with band energies (9 atoms, 54 k-points, bands at 3 k-points): 19 s on 16 vCPUs (Intel Xeon).", "r²SCAN single point with independent-particle optics (9 atoms, 5×5×5 k-mesh, 73 bands, k·p interpolation between the k-points): 13 s on 4 vCPUs (Intel Xeon).", "r²SCAN single point with independent-particle optics (9 atoms, 5×5×5 k-mesh, 1 k-point for the optics, 19 empty bands): 6 s on 4 vCPUs (Intel Xeon).", "Together these used 6.3 vCPU-minutes."]}}